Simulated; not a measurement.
{"formula": "Ag2WSe4", "space_group": "I-42m", "property": "Raman spectrum", "method": {"name": "harmonic modes at Γ, from force constants by displacements in r²SCAN+rVV10, and Born charges and Raman tensors by perturbation theory in r²SCAN, with Placzek's formula for a powder's areas at 532 nm and 300 K, off resonance", "program": "The DFT code, with our own scripts for the modes, their symmetries and their areas", "known_error": "In our tests on 40 insulators, half of 110 measured Raman lines were met within 1.4%, and nine in ten within 7%; the line of largest area was the one that is measured strongest in 8 of 10 crystals (whose spectra we took from memory), and no efficiency was set against a measured one."}, "notes": ["Strongest means of largest area. Widths aren't calculated, and a narrow line may stand taller.", "Only a few kinds of bond are examined in naming a mode's motion, so it may also stretch others.", "Stability away from Γ wasn't calculated.", "The values leave out spin–orbit coupling.", "The remaining notes are on the crystal's structure and ground state.", "r²SCAN+rVV10 puts Cu's and Ag's filled d levels too high, so such a compound's gap is typically 0.6 to 1.1 eV too narrow, and can close."], "caution": "Some of these results are doubtful; see the notes after them.", "values": {"lines_allowed_by_symmetry": 11, "strongest_line_cm-1": 264, "strongest_line_percent_of_area": 42, "strongest_line_efficiency_1e-9_per_cm_per_sr": 5900, "total_efficiency_1e-9_per_cm_per_sr": 14000, "lines": [{"frequency_cm-1": 42, "symmetry": "E", "area_percent_of_strongest": null, "kinetic_energy_and_motion": "Ag 53%, Se 43%"}, {"frequency_cm-1": 90, "symmetry": "B2", "area_percent_of_strongest": 19, "kinetic_energy_and_motion": "W 35%, Se 32%, Ag 32%"}, {"frequency_cm-1": 114, "symmetry": "E", "area_percent_of_strongest": 26, "kinetic_energy_and_motion": "Ag 57%, Se 27%, W 16%"}, {"frequency_cm-1": 130, "symmetry": "E", "area_percent_of_strongest": "<1", "kinetic_energy_and_motion": "Se 58%, Ag 32%"}, {"frequency_cm-1": 133, "symmetry": "A1", "area_percent_of_strongest": 35, "kinetic_energy_and_motion": "Se 100%"}, {"frequency_cm-1": 140, "symmetry": "B2", "area_percent_of_strongest": 1, "kinetic_energy_and_motion": "Se 64%, Ag 36%"}, {"frequency_cm-1": 172, "symmetry": "B1", "area_percent_of_strongest": 20, "kinetic_energy_and_motion": "Se 100%"}, {"frequency_cm-1": 181, "symmetry": "E", "area_percent_of_strongest": 22, "kinetic_energy_and_motion": "Se 68%, Ag 24%"}, {"frequency_cm-1": 264, "symmetry": "A1", "area_percent_of_strongest": 100, "kinetic_energy_and_motion": "Se 100%; stretches W–Se"}, {"frequency_cm-1": 279, "symmetry": "E", "area_percent_of_strongest": 11, "kinetic_energy_and_motion": "Se 60%, W 37%; stretches W–Se"}, {"frequency_cm-1": 288, "symmetry": "B2", "area_percent_of_strongest": 1, "kinetic_energy_and_motion": "Se 60%, W 39%; stretches W–Se"}], "optical_modes_by_where_symmetry_allows_them": {"Raman": "2A1 + B1", "Raman and infrared": "3B2 + 5E", "neither Raman nor infrared": "2A2"}, "mean_electronic_permittivity": 6.93}, "structure": {"cell": {"a": 5.991, "c": 10.372}, "sites": [["Ag", "4c", 0, 0.5, 0], ["W", "2a", 0, 0, 0], ["Se", "8i", 0.218, 0.218, 0.1437]], "relaxed_in": "r²SCAN+rVV10", "starting_structure": "a calculated one, made by putting other elements into a structure from the Materials Project or the Crystallography Open Database and relaxing it with the learned potential PET-OMat"}, "ground_state": {"method": "r²SCAN+rVV10", "program": "dft", "energy_above_hull_meV_per_atom": 94, "magnetic_order": "none"}, "notes_on_the_results": {"notes": ["Its lines under 50 cm⁻¹ aren't counted among the strongest, in the shares or in the efficiencies. They lie close to the laser's own line, and their areas go nearly as the inverse square of an unsure frequency. As calculated, and in percent of the strongest line above 50 cm⁻¹, the area is 9 at 42 cm⁻¹.", "In the vibration at 264 cm⁻¹, with the largest move of an atom taken as 0.1 Å, the first-order changes of length include +0.10 Å for W–Se (2.37 Å long) and +0.03 Å for Ag–Se (2.60 Å long).", "With a least direct gap of only 1.47 eV in r²SCAN+rVV10, the Raman strengths are rough, and in our test a gap of 1.2 eV gave ZnO the wrong strongest line. They grow fast as a gap narrows, so any error in the gap shows in them, and a laser of 2.33 eV that is near the real gap, or above it, gives other strengths, by resonance.", "Polar modes are given at their transverse frequencies, with only the Raman area that is scattered within about 15 cm⁻¹ of those. Their longitudinal and oblique waves scatter at other frequencies, up to 294 cm⁻¹, and are left out of the lines, the total and the shares."]}, "run_times": {"this_property": ["r²SCAN+rVV10 finite-difference Γ-point phonons with their ground state (7 atoms, 147 k-points): 2.2 min on 4 vCPUs (Intel Xeon 6975P-C).", "r²SCAN DFPT permittivity and Born charges with their ground state (7 atoms, 147 k-points, further k-points of its own for the field's response): 38 s on 4 vCPUs (Intel Xeon Platinum 8488C).", "r²SCAN DFPT Raman tensors and χ⁽²⁾ with their ground state (7 atoms, 4×4×4 k-mesh, 5×5×5 k-mesh for the density and further k-points of its own for the field's response): 1.8 min on 16 vCPUs (AMD EPYC).", "Together these used 40 vCPU-minutes."]}}